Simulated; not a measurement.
{"formula": "Ag2PbO2", "space_group": "C2/c", "property": "surface energy and band edges", "of": {"face": "(2 0 -1)", "termination": "half a plane of PbO2, with 2 Ag at 1.14 Å beneath it as cut"}, "method": {"name": "r²SCAN on a slab, with HSE06 for the band edges that are marked so", "program": "dft", "known_error": "In our tests on ten faces, ionisation energies were on average 0.4 eV off in HSE06 and 0.8 in r²SCAN, and up to 1.1 and 1.7 too low (MgO), and seven faces' affinities 0.3 and 0.4 eV off on average, and up to 0.9 and 1.2; the surface energy is untested."}, "notes": ["The band edges are the crystal's own, and leave out the face's states in the gap.", "The cut leaves half of one plane on each side, and a face that ends in a whole plane can have very different values.", "The cut breaks 5.2 Ag–O (2.10 Å) and 5.2 Pb–O (2.44 Å) bonds per nm², besides 7.8 Ag–Ag (3.04 to 3.20 Å) contacts, for the two new faces together.", "The slab is bare and stoichiometric. A learned potential (PET-OMat) chose its cut and starting positions, from which r²SCAN relaxed it, with its middle held. A reconstruction may have been missed.", "The remaining notes are on the crystal's structure and ground state.", "r²SCAN puts Cu's and Ag's filled d levels too high, so such a compound's gap is typically 0.8 to 1.5 eV too narrow, and can close."], "caution": "Some of these results are doubtful; see the notes after them.", "structure": {"cell": {"a": 9.174, "b": 8.901, "c": 6.084, "beta": 134.66}, "sites": [["Ag", "4a", 0, 0, 0], ["Ag", "4c", 0.25, 0.25, 0], ["Pb", "4e", 0, 0.3811, 0.25], ["O", "8f", 0.1915, 0.4451, 0.1209]], "relaxed_in": "r²SCAN", "starting_structure": "a measured one from the Crystallography Open Database", "slab": {"atoms": 100, "thickness_A": 22.9, "surface_cell": {"a": 8.68, "b": 8.9, "gamma": 90.0}}}, "values": {"surface_energy_J_per_m2": 0.75, "ionisation_energy_eV": 5.48, "electron_affinity_eV": 3.9, "ionisation_energy_hse06_eV": 5.92, "electron_affinity_hse06_eV": 3.67, "gap_at_face_eV": 1.02, "empty_surface_states_below_conduction_bottom_eV": 0.56, "tensile_surface_stress_averaged_over_directions_N_per_m": 0.2, "outer_atoms_move_out_from_slab_middle_A": {"O": {"least": -0.28, "greatest": -0.04}, "Pb": -0.26}}, "ground_state": {"method": "r²SCAN", "program": "dft", "energy_above_hull_meV_per_atom": 0, "magnetic_order": "none"}, "notes_on_the_results": {"notes": ["Relaxing forms new Ag–O bonds of 2.22 Å in place of severed ones.", "It moves O atoms by up to 1.3 Å, so the values are of a face that has rearranged, and may no longer end as it was cut.", "The values leave out spin–orbit coupling, which takes the crystal's gap from 1.58 to 1.51 eV, and can move both band edges.", "Another cut of this face gives 0.74 J/m².", "The remaining notes are on the crystal's structure and ground state.", "Its cell's a ends 6% longer than in the measured structure from which it began, which is beyond the usual error."]}, "run_times": {"this_property": ["The learned potential PET-OMat, first guess at the structure, which DFT may not use (10 atoms): 8 s on 4 vCPUs (Intel Xeon).", "The learned potential PET-OMat, screening and relaxations of candidate slabs, 3 runs (at most 128 atoms): from 71 s (1 face) to 10 min (12 faces) on 16 vCPUs (AMD EPYC), summing to 13 min.", "r²SCAN single point, 15 runs: from 23 s (60 atoms, 4 k-points, cell with vacuum) to 3.5 min (60 atoms, 45 k-points, cell with vacuum) on 16 vCPUs (AMD EPYC), summing to 14 min.", "r²SCAN single point, 4 runs: from 14 s (10 atoms, 72 k-points) to 19 s (20 atoms, 40 k-points) on 4 vCPUs (AMD EPYC), summing to 65 s.", "r²SCAN relaxation in a fixed cell, 8 runs (cell with vacuum): from 36 s (60 atoms, 6 k-points, 7 steps) to 1.7 min (120 atoms, 4 k-points, 5 steps) on 16 vCPUs (AMD EPYC), summing to 8.3 min.", "r²SCAN single point with band energies, 4 runs (cell with vacuum): from 1.7 min (80 atoms, 8 k-points, bands at 17 k-points) to 3.1 min (100 atoms, 9 k-points, bands at 16 k-points) on 16 vCPUs (AMD EPYC), summing to 10 min.", "r²SCAN single point with band energies, 2 runs (10 atoms, bands at 1 k-point): 7 s (48 k-points) and 8 s (60 k-points) on 4 vCPUs (AMD EPYC).", "HSE06 single point with band energies (10 atoms, 60 k-points, bands at 5 k-points): 17 s on 16 vCPUs (AMD EPYC).", "HSE06 single point, 4 runs (cell with vacuum): from 2.1 min (60 atoms, 4 k-points) to 2.7 min (80 atoms, 2 k-points) on 16 vCPUs (AMD EPYC), summing to 9.5 min.", "Together these used 15 vCPU-hours.", "These runs were for 5 cuts of its faces together."]}}